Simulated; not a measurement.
{"formula": "Ti2FePdBi2", "space_group": "I-42d", "property": "magnetocrystalline anisotropy and orbital moments", "method": {"name": "r²SCAN with spin–orbit coupling, by second variation with a local stand-in for r²SCAN's exchange–correlation kernel in the spins' response", "program": "dft", "known_error": "Our tests hardly cover such a crystal, and so don't give its error."}, "notes": ["Orbital moments are means over a site's atoms, within atomic spheres, in second variation, and positive where parallel to the atom's spin.", "With so heavy an element, second variation can be a third off a self-consistent result.", "The finest k-mesh has 2,025 points, with 136 empty bands and a smearing of 0.05 eV.", "The anisotropy is for 0 K, and includes the dipolar energy. We haven't tested the orbital moments against measurements.", "The remaining notes are on the crystal's structure and ground state.", "r²SCAN puts the magnetic metals Cr, Fe and Co too low in energy beside many of their compounds, so one that has been made can seem unstable, most of all where that element is among its competing phases.", "Without spin–orbit coupling, the gap in r²SCAN of a compound of Pb, Bi or Po can be far wider than the real one, as it is in PbTe and Bi₂Te₃.", "r²SCAN can choose the wrong magnetic order, or give one to a crystal that really has none."], "caution": "Some of these results are doubtful; see the notes after them.", "values": {"anisotropy_constant_MJ_per_m3": -0.25, "anisotropy_energy_meV_per_magnetic_atom": -0.18, "easy_plane_at_right_angles_to": "c", "direction_is_clear_of_the_known_error": null, "orbital_moments_μB": {"spins along c": {"Ti": -0.005, "Fe": 0.063, "Pd": 0.007}, "spins along a": {"Ti": -0.006, "Fe": 0.062, "Pd": 0.006}}}, "structure": {"cell": {"a": 6.231, "c": 12.333}, "sites": [["Ti", "8d", 0.2357, 0.25, 0.125], ["Fe", "4a", 0, 0, 0], ["Pd", "4b", 0, 0, 0.5], ["Bi", "8d", 0.7611, 0.25, 0.125]], "relaxed_in": "r²SCAN", "starting_structure": "a calculated one from the Open Quantum Materials Database"}, "ground_state": {"method": "r²SCAN", "program": "dft", "energy_above_hull_meV_per_atom": 46, "magnetic_order": "ferrimagnetic"}, "notes_on_the_results": {"notes": ["These values may be far off, even in sign, since it is an insulator whose Ti has 0 of one spin's d orbitals, and none of the other's, over 80% full.", "Spin–orbit coupling is added to the collinear state by second variation. In r²SCAN the spin moments within atomic spheres are Ti −0.79, Fe 1.95, Pd 0.04 μB. The magnetic atoms are taken to be those of Fe. Without spin–orbit coupling, and on a rough k-mesh, the gap is about 0.2 eV.", "The spins come out lying in the plane at right angles to c. Along c they cost 0.183 meV per magnetic atom more, so K = −0.246 MJ/m³, to within about 0.018 from the k-points and their smearing. In our tests on insulators semilocal functionals have missed by as much as this K, so which direction is easiest is in some doubt.", "In meV per magnetic atom, the energy along a less that along c is made of −0.185 from spin–orbit coupling in second variation and +0.002 from the dipolar fields of every atom's moment, an anion's too (without a sample's shape). Half the change in each element's spin–orbit energy is Ti −0.013, Fe +0.008, Pd −0.001, Bi −0.191. That splits what two elements cause together equally between them, and would add up to the first part if second order were exact."]}, "run_times": {"this_property": ["r²SCAN single point with force-theorem magnetic anisotropy (12 atoms, 75 k-points, spin-polarised): 2.8 min on 4 vCPUs (AMD EPYC).", "r²SCAN single point with force-theorem magnetic anisotropy, 2 runs (12 atoms, 75 k-points, spin-polarised): 1.8 min (600-point k-mesh for the non-self-consistent bands) and 4.2 min (2,025-point k-mesh for the non-self-consistent bands) on 16 vCPUs (AMD EPYC).", "pymatgen, Ewald sums of magnetic dipoles: 1 s on 4 vCPUs (AMD EPYC).", "Together these used 1.8 vCPU-hours."]}}